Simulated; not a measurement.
{"formula": "Na5TcO6", "space_group": "C2/m", "property": "refractive index and optical absorption", "method": {"name": "r²SCAN by independent particles, moved to HSE06's gap, without excitons, local fields, phonons or spin–orbit coupling", "program": "dft", "known_error": "In our tests on 54 crystals with direct gaps over 1.2 eV, it missed the refractive index measured below the gap by 3% on average, while Abbe numbers were about a quarter too high, and absorption near the edge was often only half the measured."}, "notes": ["The onsets share the error of HSE06's gap. In our tests on 25 oxides of early transition metals to which it gave 2 to 4 eV, HSE06 missed the measured gap, mostly an edge of absorption, by 0.4 eV on average, and was usually too wide.", "Coordinates of k are in the reciprocal axes of the conventional cell.", "The remaining notes are on the crystal's structure and ground state.", "The gap in r²SCAN is typically 20 to 30% too narrow, by our tests."], "structure": {"cell": {"a": 5.623, "b": 9.654, "c": 5.55, "beta": 110.57}, "sites": [["Na", "2a", 0, 0, 0], ["Na", "4g", 0, 0.3273, 0], ["Na", "4h", 0, 0.1666, 0.5], ["Tc", "2d", 0, 0.5, 0.5], ["O", "4i", 0.2966, 0, 0.7049], ["O", "8j", 0.2095, 0.361, 0.714]], "relaxed_in": "r²SCAN", "starting_structure": "a calculated one from the Alexandria database"}, "values": {"refractive_index_at_long_wavelengths": 2.2, "electronic_permittivity": 4.85, "refractive_index_at_589_nm": 2.43, "refractive_index_at_589_nm_by_polarisation": {"at 52° from c": 2.41, "along b": 2.43, "at 31° from a": 2.46}, "birefringence_at_long_wavelengths": 0.037, "birefringence_at_589_nm": 0.052, "abbe_number": 5.7, "onset_of_direct_absorption_at_1_per_μm_eV": 2.91, "onset_above_band_gap_eV": 0.16, "onset_of_direct_absorption_at_10_per_μm_eV": 3.16, "direct_absorption_at_589_nm_per_μm": 0, "efficiency_of_an_ideal_solar_cell_0.5_μm_thick_by_direct_absorption_percent": 5.7}, "ground_state": {"method": "r²SCAN", "program": "dft", "energy_above_hull_meV_per_atom": 0, "magnetic_order": "none"}, "notes_on_the_results": {"notes": ["Every transition is moved up by 0.93 eV, which makes the least direct gap 2.75 eV, as in HSE06. That is also its band gap.", "The transition across r²SCAN's least direct gap, at the zone-boundary point k = (0.5, 0.5, −0.5), is forbidden or nearly so: its Kane energy 2|p|²/m is under 0.01 eV. No transition at that point up to 3.0 eV higher has a mean Kane energy of 1 eV.", "The polarisations' onsets lie close together: their spread, from where one reaches 1 per μm to where all do, is 0.03 eV.", "Up to 10 eV, the mean ε₂, smoothed by 0.1 eV, has peaks of 12 at 3.8 eV, 4.5 at 5.2 eV, 7.0 at 8.2 eV and 2.9 at 9.8 eV.", "Sunlight (AM1.5G) offers 3.5 mA/cm² above the band gap of 2.75 eV, of which a film 500 nm thick on a mirror, with no reflection at its front, absorbs 2.5. With only the radiative loss of a perfect absorber with that gap, a film's efficiency would be 5.7%."]}, "run_times": {"this_property": ["HSE06 single point with band energies (12 atoms, 4×4×4 k-mesh, bands at 2 k-points): 27 s on 16 vCPUs (Intel Xeon).", "r²SCAN single point with independent-particle optics (12 atoms, 5×5×5 k-mesh, 86 bands, k·p interpolation between the k-points): 39 s on 4 vCPUs (Intel Xeon).", "r²SCAN single point with independent-particle optics (12 atoms, 5×5×5 k-mesh, 1 k-point for the optics, 22 empty bands): 19 s on 4 vCPUs (Intel Xeon).", "Together these used 11 vCPU-minutes."]}}